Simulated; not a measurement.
{"series": "Core levels of the products of the adsorption of RuO4 on Ge(100)", "what_changes": "how the surface is ended", "about": "These values are gathered from the members' own records, and the series may have further members that aren't given here. A pair of members is compared in the methods that have both. The methods disagree on it if two put it in opposite orders, each by more than any stated margin, and it's otherwise too close to tell if one is within that margin. Signs are counted likewise. A percentage is null where the mean size is within the margin. Agreement between methods doesn't show that they're right.", "quantities": [{"quantity": "Ru 3d5/2 binding energy from the clean face's vacuum level, in eV", "methods_and_checks": ["Plane-wave PAW DFT in VASP 6.6.1, as the difference of total energies with and without a core hole, corrected on a surface for the hole's periodic images. Each functional takes the same structure, which r²SCAN+rVV10 in our DFT code relaxed, mostly from a learned potential's proposal. Each element's binding energies are tied to one measured line, so the functionals' agreement on their size shows little, and it's their changes between members that test them. The runs have a frozen core, and on our test molecules r²SCAN's 2p shifts of Al, Si, P and S were on average 6 to 7% larger than all-electron PySCF's, by up to 0.6 eV, and some metals' were off by as large a share or more. A small shift whose initial- and final-state parts nearly cancel can be off by a larger one. A member with unlike atoms of an element gives the sort that its note names. Unless the quantity names an element, that atom can be of another element from one member to the next, as the one that binds comes first. Outside metals each face has its own zero, its vacuum level, so a change of binding energy between faces includes that of their potentials, and spectra wouldn't show it as it stands. Members can differ in their site and coverage, and their own records have the known errors."], "members": [{"member": "Ge(100)-(2×1), with one Cl on each dimer atom", "note": "3d5/2 of Ru in O4Ru, bonded to 4 O; its own record has a doubt; its sort is unchecked against measurements. Its energy was slow to settle, probably as electrons drifted into a level that the hole pulls down, so every functional's value may include some or all of that transfer.", "r²SCAN": 288.34, "HSE06": 288.76, "PBEsol": 287.84}, {"member": "Ge(100)-(2×1), with one H on each dimer atom", "note": "3d5/2 of Ru in HO3Ru, bonded to 3 O, and to 2 Ge of the surface; its own record has a doubt; its sort is unchecked against measurements. Its energy was slow to settle, probably as electrons drifted into a level that the hole pulls down, so every functional's value may include some or all of that transfer.", "r²SCAN": 286.9, "HSE06": 287.1, "PBEsol": 286.49}, {"member": "Ge(100)-(2×1), with one OH and one H on each dimer, and every OH on the same side of the row", "note": "3d5/2 of Ru in HO4Ru, bonded to 4 O; its own record has a doubt; its sort is unchecked against measurements. Its energy was slow to settle, probably as electrons drifted into a level that the hole pulls down, so every functional's value may include some or all of that transfer.", "r²SCAN": 287.23, "HSE06": 287.71, "PBEsol": 286.82}], "agreement": {"margin": 0.1, "all methods": {"on_each_member's_sign": {"agree": 3, "disagree": 0}, "on_each_pair's_order": {"agree": 3, "disagree": 0}}, "HSE06 against r²SCAN": {"on_each_member's_sign": {"agree": 3, "disagree": 0}, "on_each_pair's_order": {"agree": 3, "disagree": 0}, "mean_difference": 0.367, "mean_absolute_difference_as_percent_of_the_mean_size": 0.1, "mean_absolute_difference_in_changes_between_members_as_percent_of_their_mean_size": 19.4}, "PBEsol against r²SCAN": {"on_each_member's_sign": {"agree": 3, "disagree": 0}, "on_each_pair's_order": {"agree": 3, "disagree": 0}, "mean_difference": -0.44, "mean_absolute_difference_as_percent_of_the_mean_size": 0.2, "mean_absolute_difference_in_changes_between_members_as_percent_of_their_mean_size": 6.3}}}, {"quantity": "shift from free RuO4's Ru bonded to 4 O, in eV", "methods_and_checks": ["Plane-wave PAW DFT in VASP 6.6.1, as the difference of total energies with and without a core hole, corrected on a surface for the hole's periodic images. Each functional takes the same structure, which r²SCAN+rVV10 in our DFT code relaxed, mostly from a learned potential's proposal. Each element's binding energies are tied to one measured line, so the functionals' agreement on their size shows little, and it's their changes between members that test them. The runs have a frozen core, and on our test molecules r²SCAN's 2p shifts of Al, Si, P and S were on average 6 to 7% larger than all-electron PySCF's, by up to 0.6 eV, and some metals' were off by as large a share or more. A small shift whose initial- and final-state parts nearly cancel can be off by a larger one. A member with unlike atoms of an element gives the sort that its note names. Unless the quantity names an element, that atom can be of another element from one member to the next, as the one that binds comes first. Outside metals each face has its own zero, its vacuum level, so a change of binding energy between faces includes that of their potentials, and spectra wouldn't show it as it stands. Members can differ in their site and coverage, and their own records have the known errors."], "members": [{"member": "Ge(100)-(2×1), with one Cl on each dimer atom", "note": "3d5/2 of Ru in O4Ru, bonded to 4 O; counted from free RuO4's Ru bonded to 4 O; its own record has a doubt; its sort is unchecked against measurements. Its energy was slow to settle, probably as electrons drifted into a level that the hole pulls down, so every functional's value may include some or all of that transfer.", "r²SCAN": -7.31, "HSE06": -7.45, "PBEsol": -7.01}, {"member": "Ge(100)-(2×1), with one H on each dimer atom", "note": "3d5/2 of Ru in HO3Ru, bonded to 3 O, and to 2 Ge of the surface; counted from free RuO4's Ru bonded to 4 O; its own record has a doubt; its sort is unchecked against measurements. Its energy was slow to settle, probably as electrons drifted into a level that the hole pulls down, so every functional's value may include some or all of that transfer.", "r²SCAN": -8.75, "HSE06": -9.11, "PBEsol": -8.36}, {"member": "Ge(100)-(2×1), with one OH and one H on each dimer, and every OH on the same side of the row", "note": "3d5/2 of Ru in HO4Ru, bonded to 4 O; counted from free RuO4's Ru bonded to 4 O; its own record has a doubt; its sort is unchecked against measurements. Its energy was slow to settle, probably as electrons drifted into a level that the hole pulls down, so every functional's value may include some or all of that transfer.", "r²SCAN": -8.42, "HSE06": -8.5, "PBEsol": -8.03}], "agreement": {"margin": 0.1, "all methods": {"on_each_member's_sign": {"agree": 3, "disagree": 0}, "on_each_pair's_order": {"agree": 3, "disagree": 0}}, "HSE06 against r²SCAN": {"on_each_member's_sign": {"agree": 3, "disagree": 0}, "on_each_pair's_order": {"agree": 3, "disagree": 0}, "mean_difference": -0.193, "mean_absolute_difference_as_percent_of_the_mean_size": 2.4, "mean_absolute_difference_in_changes_between_members_as_percent_of_their_mean_size": 19.4}, "PBEsol against r²SCAN": {"on_each_member's_sign": {"agree": 3, "disagree": 0}, "on_each_pair's_order": {"agree": 3, "disagree": 0}, "mean_difference": 0.36, "mean_absolute_difference_as_percent_of_the_mean_size": 4.4, "mean_absolute_difference_in_changes_between_members_as_percent_of_their_mean_size": 6.3}}}, {"quantity": "O 1s binding energy from the clean face's vacuum level, in eV", "methods_and_checks": ["Plane-wave PAW DFT in VASP 6.6.1, as the difference of total energies with and without a core hole, corrected on a surface for the hole's periodic images. Each functional takes the same structure, which r²SCAN+rVV10 in our DFT code relaxed, mostly from a learned potential's proposal. Each element's binding energies are tied to one measured line, so the functionals' agreement on their size shows little, and it's their changes between members that test them. The runs have a frozen core, and on our test molecules r²SCAN's 2p shifts of Al, Si, P and S were on average 6 to 7% larger than all-electron PySCF's, by up to 0.6 eV, and some metals' were off by as large a share or more. A small shift whose initial- and final-state parts nearly cancel can be off by a larger one. A member with unlike atoms of an element gives the sort that its note names. Unless the quantity names an element, that atom can be of another element from one member to the next, as the one that binds comes first. Outside metals each face has its own zero, its vacuum level, so a change of binding energy between faces includes that of their potentials, and spectra wouldn't show it as it stands. Members can differ in their site and coverage, and their own records have the known errors."], "members": [{"member": "Ge(100)-(2×1), with one Cl on each dimer atom", "note": "1s of O in O4Ru, bonded to Ru, and to Ge of the surface; its own record has a doubt; its sort is unchecked against measurements. Its energy was slow to settle, probably as electrons drifted into a level that the hole pulls down, so every functional's value may include some or all of that transfer.", "r²SCAN": 536.01, "HSE06": 535.95, "PBEsol": 536.12}, {"member": "Ge(100)-(2×1), with one H on each dimer atom", "note": "1s of O, bonded to 2 Ge of the surface; its sort is unchecked against measurements", "r²SCAN": 534.36, "HSE06": 534.27, "PBEsol": 534.49}, {"member": "Ge(100)-(2×1), with one OH and one H on each dimer, and every OH on the same side of the row", "note": "1s of O in HO4Ru, bonded to Ru, and to 2 Ge of the surface; its sort is unchecked against measurements", "r²SCAN": 535.5, "HSE06": 535.49, "PBEsol": 535.62}], "agreement": {"margin": 0.1, "all methods": {"on_each_member's_sign": {"agree": 3, "disagree": 0}, "on_each_pair's_order": {"agree": 3, "disagree": 0}}, "HSE06 against r²SCAN": {"on_each_member's_sign": {"agree": 3, "disagree": 0}, "on_each_pair's_order": {"agree": 3, "disagree": 0}, "mean_difference": -0.0533, "mean_absolute_difference_as_percent_of_the_mean_size": 0.0, "mean_absolute_difference_in_changes_between_members_as_percent_of_their_mean_size": 4.8}, "PBEsol against r²SCAN": {"on_each_member's_sign": {"agree": 3, "disagree": 0}, "on_each_pair's_order": {"agree": 3, "disagree": 0}, "mean_difference": 0.12, "mean_absolute_difference_as_percent_of_the_mean_size": 0.0, "mean_absolute_difference_in_changes_between_members_as_percent_of_their_mean_size": 1.2}}}, {"quantity": "shift from free RuO4's O bonded to Ru, in eV", "methods_and_checks": ["Plane-wave PAW DFT in VASP 6.6.1, as the difference of total energies with and without a core hole, corrected on a surface for the hole's periodic images. Each functional takes the same structure, which r²SCAN+rVV10 in our DFT code relaxed, mostly from a learned potential's proposal. Each element's binding energies are tied to one measured line, so the functionals' agreement on their size shows little, and it's their changes between members that test them. The runs have a frozen core, and on our test molecules r²SCAN's 2p shifts of Al, Si, P and S were on average 6 to 7% larger than all-electron PySCF's, by up to 0.6 eV, and some metals' were off by as large a share or more. A small shift whose initial- and final-state parts nearly cancel can be off by a larger one. A member with unlike atoms of an element gives the sort that its note names. Unless the quantity names an element, that atom can be of another element from one member to the next, as the one that binds comes first. Outside metals each face has its own zero, its vacuum level, so a change of binding energy between faces includes that of their potentials, and spectra wouldn't show it as it stands. Members can differ in their site and coverage, and their own records have the known errors."], "members": [{"member": "Ge(100)-(2×1), with one Cl on each dimer atom", "note": "1s of O in O4Ru, bonded to Ru, and to Ge of the surface; counted from free RuO4's O bonded to Ru; its own record has a doubt; its sort is unchecked against measurements. Its energy was slow to settle, probably as electrons drifted into a level that the hole pulls down, so every functional's value may include some or all of that transfer.", "r²SCAN": -3.31, "HSE06": -3.43, "PBEsol": -3.3}, {"member": "Ge(100)-(2×1), with one H on each dimer atom", "note": "1s of O, bonded to 2 Ge of the surface; counted from free RuO4's O bonded to Ru; its sort is unchecked against measurements", "r²SCAN": -4.96, "HSE06": -5.11, "PBEsol": -4.92}, {"member": "Ge(100)-(2×1), with one OH and one H on each dimer, and every OH on the same side of the row", "note": "1s of O in HO4Ru, bonded to Ru, and to 2 Ge of the surface; counted from free RuO4's O bonded to Ru; its sort is unchecked against measurements", "r²SCAN": -3.82, "HSE06": -3.89, "PBEsol": -3.8}], "agreement": {"margin": 0.1, "all methods": {"on_each_member's_sign": {"agree": 3, "disagree": 0}, "on_each_pair's_order": {"agree": 3, "disagree": 0}}, "HSE06 against r²SCAN": {"on_each_member's_sign": {"agree": 3, "disagree": 0}, "on_each_pair's_order": {"agree": 3, "disagree": 0}, "mean_difference": -0.113, "mean_absolute_difference_as_percent_of_the_mean_size": 2.8, "mean_absolute_difference_in_changes_between_members_as_percent_of_their_mean_size": 4.8}, "PBEsol against r²SCAN": {"on_each_member's_sign": {"agree": 3, "disagree": 0}, "on_each_pair's_order": {"agree": 3, "disagree": 0}, "mean_difference": 0.0233, "mean_absolute_difference_as_percent_of_the_mean_size": 0.6, "mean_absolute_difference_in_changes_between_members_as_percent_of_their_mean_size": 1.8}}}, {"quantity": "shift from the substrate's own line, of a surface atom that the species has changed, in eV", "methods_and_checks": ["Plane-wave PAW DFT in VASP 6.6.1, as the difference of total energies with and without a core hole, corrected on a surface for the hole's periodic images. Each functional takes the same structure, which r²SCAN+rVV10 in our DFT code relaxed, mostly from a learned potential's proposal. Each element's binding energies are tied to one measured line, so the functionals' agreement on their size shows little, and it's their changes between members that test them. The runs have a frozen core, and on our test molecules r²SCAN's 2p shifts of Al, Si, P and S were on average 6 to 7% larger than all-electron PySCF's, by up to 0.6 eV, and some metals' were off by as large a share or more. A small shift whose initial- and final-state parts nearly cancel can be off by a larger one. A member with unlike atoms of an element gives the sort that its note names. Unless the quantity names an element, that atom can be of another element from one member to the next, as the one that binds comes first. Outside metals each face has its own zero, its vacuum level, so a change of binding energy between faces includes that of their potentials, and spectra wouldn't show it as it stands. Members can differ in their site and coverage, and their own records have the known errors."], "members": [{"member": "Ge(100)-(2×1), with one Cl on each dimer atom", "note": "3d5/2 of surface Ge bonded to 2 Ge, and to 2 O of the species; its sort is unchecked against measurements", "r²SCAN": 1.01, "HSE06": 1.04, "PBEsol": 0.92}, {"member": "Ge(100)-(2×1), with one H on each dimer atom", "note": "3d5/2 of surface Ge bonded to H and 2 Ge, and to O of the species; its sort is unchecked against measurements", "r²SCAN": 0.51, "HSE06": 0.51, "PBEsol": 0.45}, {"member": "Ge(100)-(2×1), with one OH and one H on each dimer, and every OH on the same side of the row", "note": "3d5/2 of surface Ge bonded to 2 Ge, and to 2 O of the species; its sort is unchecked against measurements", "r²SCAN": 0.89, "HSE06": 0.94, "PBEsol": 0.81}], "agreement": {"margin": 0.1, "all methods": {"on_each_member's_sign": {"agree": 3, "disagree": 0}, "on_each_pair's_order": {"agree": 2, "disagree": 0, "too_close_to_tell": 1}}, "HSE06 against r²SCAN": {"on_each_member's_sign": {"agree": 3, "disagree": 0}, "on_each_pair's_order": {"agree": 2, "disagree": 0, "too_close_to_tell": 1}, "mean_difference": 0.0267, "mean_absolute_difference_as_percent_of_the_mean_size": 3.3, "mean_absolute_difference_in_changes_between_members_as_percent_of_their_mean_size": 10.0}, "PBEsol against r²SCAN": {"on_each_member's_sign": {"agree": 3, "disagree": 0}, "on_each_pair's_order": {"agree": 3, "disagree": 0}, "mean_difference": -0.0767, "mean_absolute_difference_as_percent_of_the_mean_size": 9.5, "mean_absolute_difference_in_changes_between_members_as_percent_of_their_mean_size": 6.0}}}]}